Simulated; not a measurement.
{"about": "The threshold displacement energy is the least kinetic energy that one atom of a crystal has to be given for a defect to be left behind. It decides which ions and electrons damage the crystal in plasma etching, ion implantation and electron microscopy, and it depends strongly on the direction of the kick.", "case": "Se, bonded to 3 W, in WSe2 (2H structure), kicked in one direction (about 3° off [0 0 0 −1], 128° from pointing at a bonded neighbour)", "series": ["Displacing Se, bonded to 3 W, in WSe2 (2H structure), as the kick's direction (indexed in hexagonal axes) changes", "Displacing an atom X, bonded to 3 A, in crystals AX2 of the 2H structure, with the kick's direction fixed (about 3° off [0 0 0 −1], 128° from pointing at a bonded neighbour), as the crystal changes"], "method": "Born–Oppenheimer molecular dynamics in r²SCAN, in VASP (plane waves to 300 eV, the PAW files W_sv, Se, the Γ point alone, no spin, and Gaussian smearing of 0.1 eV), in a cell of 150 atoms at the lattice constants of r²SCAN+rVV10. One atom of the relaxed crystal is given the kick, and our own velocity Verlet integrator moves the atoms on VASP's forces. Friction on the half of the atoms that lie farthest from the kick stands in for the rest of the crystal. A trajectory ends once every atom is back on a site of its own element, though not necessarily its first one, or once the damage has stopped changing. What is left is then relaxed, and counts as damage if an atom is still out of place and the cell lies over 0.5 eV above the perfect one. The kick is raised in strides of 20%, or more while no atom gets far, and the first stride that leaves damage is halved. Where an atom first went over 1.8 bonds and came back, at under two thirds of the threshold, the kicks 9.5% on either side are tried too. This is the bulk crystal, in which the next layer stops an atom that would leave a monolayer.", "limits": "The nuclei are classical and start at rest, with no thermal or zero-point motion, which would blur the threshold. The electrons stay in their lowest state without spin, so excited states and doping play no part. The cell as a whole is neutral, though a vacancy and an interstitial in it can take opposite charges. Damage counts as lasting if it's still there at the end, however small the barrier to its healing, so much of it may not survive at room temperature. A stronger kick doesn't always leave more damage, and a narrow window of damage can be missed between the kicks that were tried, or below them.", "tests_of_the_method": "The cell's size, the friction and the rules for ending a trajectory were tested without DFT, on 180 thresholds in eight classical models of Si, diamond, SiC, GaN, CdTe, quartz and MgO, against longer runs in cells of about 4,000 atoms with no friction, and with the damage relaxed in both. Of the thresholds for any damage, 60% were the same and 86% within 20%, but 8% differed by over a factor of 1.5, and those for a vacancy and an interstitial did about as well. In the same models a search in steps of 9.5% found a lower window of damage in a tenth of the cases, a median 30% lower. The PAW files' errors at short range are from two free atoms' energy in r²SCAN, in VASP at 400 eV, less that with all electrons, in PySCF. Of 24 relaxed vacancy–interstitial pairs that were drawn at random (in Al2O3, AlN, GaAs, Ge, MgO, Si3N4, SiC, SiGe, SiO2), and run for 0.5 ps at about 250 K, 24 lasted. ", "lab_check": "In crystals of this sort these thresholds haven't been checked against measurements. In oxides, the same method's least thresholds for O came out 60% and 72% under two measured ones.", "crystal_in_r²SCAN": {"name": "WSe2 (2H structure)", "axes_in_which_directions_are_indexed_Å": {"a": [3.305, 0.0, 0.0], "b": [-1.653, 2.863, 0.0], "c": [0.0, 0.0, 13.18]}, "volume_per_atom_Å³": 20.78, "masses_Da": {"W": 183.84, "Se": 78.97}, "shortest_distance_between_the_supercell's_images_Å": 15.8, "the_struck_atom's_bonds_Å": {"W": [2.53, 2.53, 2.53]}, "note": "The cell, and so its axes and volume, are r²SCAN+rVV10's.", "the_struck_atom's_Bader_charge": -0.55, "mean_Bader_charges": {"W": 1.09, "Se": -0.55}}, "direction": {"name": "about 3° off [0 0 0 −1], 128° from pointing at a bonded neighbour", "unit_vector": [0.051, 0.006, -0.999], "atoms_near_its_line": [{"element": "Se", "ahead_Å": 3.17, "aside_Å": 2.06}, {"element": "Se", "ahead_Å": 3.27, "aside_Å": 1.9}, {"element": "Se", "ahead_Å": 3.33, "aside_Å": 1.77}, {"element": "W", "ahead_Å": 4.92, "aside_Å": 0.25}]}, "threshold_displacement_energy_in_r²SCAN": {"for_any_lasting_damage": {"eV": 44.8, "between_eV": [42.8, 46.9]}, "for_a_vacancy_and_an_interstitial": {"eV": 44.8, "between_eV": [42.8, 46.9]}, "about": "Each is the middle of the two kicks that it lies between. The second needs an empty site: one that is left over when as many sites as possible are each given an atom of their own, within 0.8 of their shortest bond, or 0.65 for an atom of another element that has a nearer site. The second is usually sought up to three times the first, or 153 eV. The first also counts switched bonds and swapped atoms, if they cost over 0.5 eV. Either counts damage among any of the crystal's elements, and not only the struck one."}, "kicks_tried_in_r²SCAN": [{"kick_eV": 6.91, "outcome": "no damage: the crystal healed", "farthest_move_of_the_struck_atom_Å": 1.65, "most_kinetic_energy_of_another_atom_eV": 1.2, "fs": 190, "steps": 41, "drift_in_energy_as_percent_of_the_kick": -0.2}, {"kick_eV": 8.29, "outcome": "no damage: the crystal healed", "farthest_move_of_the_struck_atom_Å": 1.9, "most_kinetic_energy_of_another_atom_eV": 1.4, "fs": 223, "steps": 47, "drift_in_energy_as_percent_of_the_kick": 0.2}, {"kick_eV": 9.95, "outcome": "no damage: the crystal healed", "farthest_move_of_the_struck_atom_Å": 2.19, "most_kinetic_energy_of_another_atom_eV": 1.3, "fs": 296, "steps": 59, "drift_in_energy_as_percent_of_the_kick": 0.7}, {"kick_eV": 11.9, "outcome": "no damage: the crystal healed", "farthest_move_of_the_struck_atom_Å": 2.46, "most_kinetic_energy_of_another_atom_eV": 0.9, "fs": 469, "steps": 86, "drift_in_energy_as_percent_of_the_kick": 0.7}, {"kick_eV": 14.3, "outcome": "no damage: the crystal healed", "farthest_move_of_the_struck_atom_Å": 2.68, "most_kinetic_energy_of_another_atom_eV": 1.2, "fs": 418, "steps": 83, "drift_in_energy_as_percent_of_the_kick": 0.5}, {"kick_eV": 17.2, "outcome": "no damage: the crystal healed", "farthest_move_of_the_struck_atom_Å": 2.85, "most_kinetic_energy_of_another_atom_eV": 1.9, "fs": 368, "steps": 80, "drift_in_energy_as_percent_of_the_kick": 0.3}, {"kick_eV": 20.6, "outcome": "no damage: the crystal healed", "farthest_move_of_the_struck_atom_Å": 2.99, "most_kinetic_energy_of_another_atom_eV": 2.2, "fs": 306, "steps": 75, "drift_in_energy_as_percent_of_the_kick": -0.5}, {"kick_eV": 24.8, "outcome": "no damage: the crystal healed", "farthest_move_of_the_struck_atom_Å": 3.12, "most_kinetic_energy_of_another_atom_eV": 4.0, "fs": 740, "steps": 139, "drift_in_energy_as_percent_of_the_kick": -0.9}, {"kick_eV": 29.7, "outcome": "no damage: the crystal healed", "farthest_move_of_the_struck_atom_Å": 3.23, "most_kinetic_energy_of_another_atom_eV": 6.8, "fs": 698, "steps": 139, "drift_in_energy_as_percent_of_the_kick": -0.8}, {"kick_eV": 35.7, "outcome": "no damage: the crystal healed", "farthest_move_of_the_struck_atom_Å": 3.34, "most_kinetic_energy_of_another_atom_eV": 10.8, "fs": 1064, "steps": 196, "drift_in_energy_as_percent_of_the_kick": -0.8}, {"kick_eV": 42.8, "outcome": "no damage: the crystal healed", "farthest_move_of_the_struck_atom_Å": 3.44, "most_kinetic_energy_of_another_atom_eV": 16.0, "fs": 719, "steps": 162, "drift_in_energy_as_percent_of_the_kick": -0.8}, {"kick_eV": 46.9, "outcome": "damage (empty sites: 1 W; atoms between sites or sharing one: 1 W)", "farthest_move_of_the_struck_atom_Å": 3.48, "most_kinetic_energy_of_another_atom_eV": 19.2, "stored_energy_eV": 8.13, "fs": 1870, "steps": 332, "drift_in_energy_as_percent_of_the_kick": -1.4}, {"kick_eV": 51.4, "outcome": "damage (empty sites: 1 W; atoms between sites or sharing one: 1 Se and 1 W)", "farthest_move_of_the_struck_atom_Å": 3.53, "most_kinetic_energy_of_another_atom_eV": 22.7, "stored_energy_eV": 9.1, "fs": 1231, "steps": 241, "drift_in_energy_as_percent_of_the_kick": -1.4}], "course_of_the_weakest_damaging_kick_in_r²SCAN": {"kick_eV": 46.9, "columns": ["fs", "the struck atom's distance from its site, Å", "its kinetic energy, eV", "the cell's potential energy, eV"], "rows": [[6.35, 0.67, 44.89, 2.02], [8.5, 0.9, 43.86, 3.05], [12.89, 1.35, 41.62, 5.26], [18.56, 1.91, 38.17, 8.64], [27.06, 2.69, 29.96, 15.8], [40.88, 3.48, 0.74, 30.14], [61.81, 3.05, 3.72, 17.97], [91.16, 2.4, 2.93, 24.24], [137.36, 1.7, 1.79, 32.88], [205.96, 0.59, 3.23, 22.33], [310.37, 0.23, 0.98, 22.99], [465.27, 0.54, 0.4, 22.3], [696.85, 0.12, 0.05, 19.41], [1039.26, 0.34, 0.04, 19.76], [1562.83, 0.1, 0.02, 15.26]], "highest_potential_energy": {"eV": 34.02, "as_percent_of_the_kick": 73, "fs": 128.7, "the_struck_atom's_distance_from_its_site_Å": 1.8}, "most_kinetic_energy_of_another_atom": {"element": "W", "eV": 19.15, "fs": 51.4}, "closest_approaches_Å": {"Se–Se": 1.91, "Se–W": 1.61, "W–W": 2.7}, "error_of_the_PAW_files_for_two_free_atoms_that_close_as_percent_of_the_kick": {"Se–Se": 0.0, "Se–W": -0.8}}, "what_it_leaves_in_r²SCAN": {"kick_eV": 46.9, "the_struck_atom_ends": "on its own site, 0.0 Å from its start", "empty_sites": [{"element": "W", "from_the_struck_atom's_site_Å": 4.92}], "atoms_out_of_place": 1, "those_atoms": [{"atom": "another W (number 0)", "moved_Å": 2.5, "nearest_site": "Se", "from_that_site_Å": 2.07, "from_the_nearest_empty_site_or_its_periodic_image_Å": 2.5, "neighbours_Å": [["Se", 2.33], ["Se", 2.33], ["Se", 2.33], ["Se", 2.47]]}], "atoms_that_took_a_like_atom's_site": 0, "stored_energy_eV": 8.13, "stored_as_percent_of_the_kick": 17}, "energies_by_method": {"about": "Single points in VASP, without spin, on the r²SCAN structures from the kick of 46.9 eV, each less the perfect cell's energy in the same method. They show how far the methods agree on the energies behind the threshold, and aren't thresholds themselves.", "potential_energy_of_its_highest_frame": {"r²SCAN": {"eV": 34.02}, "PBEsol": {"eV": 31.72, "percent_over_r²SCAN": -6.8}, "RPBE": {"eV": 32.22, "percent_over_r²SCAN": -5.3}, "HSE06": {"eV": 35.45, "percent_over_r²SCAN": 4.2}, "with_other_settings": {"r²SCAN on four k-points": {"eV": 34.01, "percent_over_r²SCAN": 0.0}}, "the_methods_agree_on_its_sign": true}, "energy_stored_in_the_relaxed_damage": {"r²SCAN": {"eV": 8.13}, "PBEsol": {"eV": 7.92, "percent_over_r²SCAN": -2.7}, "RPBE": {"eV": 8.09, "percent_over_r²SCAN": -0.6}, "HSE06": {"eV": 8.94, "percent_over_r²SCAN": 9.9}, "with_other_settings": {"r²SCAN on four k-points": {"eV": 8.13, "percent_over_r²SCAN": -0.1}}, "the_methods_agree_on_its_sign": true}, "spin": "In r²SCAN, from parallel moments on the atoms around the damage, spin lowers its energy by 0.04 eV (1%), with a net moment of 0.0 μB."}, "projectiles_from_r²SCAN's_threshold_for_any_damage": {"about": "The least energy with which each could hand a free atom of this element 44.8 eV, in one head-on collision. These aren't a real ion's thresholds: it loses energy on its way in and pushes on several atoms at once, but in a compound can hand on more by way of another element's atom.", "ions_eV": {"H": 900.0, "He": 244.0, "B": 106.0, "F": 71.6, "Ar": 50.2, "As": 44.8, "Xe": 47.8}, "electron_keV": 871.0}, "structures": {"about": "Lengths are in Å, positions are Cartesian, and atoms are counted from 0.", "primitive_cell": {"symbols": ["W", "W", "Se", "Se", "Se", "Se"], "cell": [[3.3054, 0.0, 0.0], [-1.6527, 2.8625, 0.0], [0.0, 0.0, 13.1797]], "positions": [[0.0, 1.9084, 3.2949], [1.6527, 0.9542, 9.8848], [0.0, 1.9084, 8.2177], [1.6527, 0.9542, 4.962], [1.6527, 0.9542, 1.6278], [0.0, 1.9084, 11.5519]]}, "struck_atom_of_the_primitive_cell": 2, "supercell_in_primitive_vectors": [[3, 2, -1], [2, 3, 1], [5, 0, 0]], "struck_atom_of_the_supercell": {"number": 2, "starts_at": [0.0, 1.908, 8.22]}, "supercell_after_the_kick_of_46.9_eV": {"symbols": ["W", "W", "Se", "Se", "Se", "Se", "W", "W", "Se", "Se", "Se", "Se", "W", "W", "Se", "Se", "Se", "Se", "W", "W", "Se", "Se", "Se", "Se", "W", "W", "Se", "Se", "Se", "Se", "W", "W", "Se", "Se", "Se", "Se", "W", "W", "Se", "Se", "Se", "Se", "W", "W", "Se", "Se", "Se", "Se", "W", "W", "Se", "Se", "Se", "Se", "W", "W", "Se", "Se", "Se", "Se", "W", "W", "Se", "Se", "Se", "Se", "W", "W", "Se", "Se", "Se", "Se", "W", "W", "Se", "Se", "Se", "Se", "W", "W", "Se", "Se", "Se", "Se", "W", "W", "Se", "Se", "Se", "Se", "W", "W", "Se", "Se", "Se", "Se", "W", "W", "Se", "Se", "Se", "Se", "W", "W", "Se", "Se", "Se", "Se", "W", "W", "Se", "Se", "Se", "Se", "W", "W", "Se", "Se", "Se", "Se", "W", "W", "Se", "Se", "Se", "Se", "W", "W", "Se", "Se", "Se", "Se", "W", "W", "Se", "Se", "Se", "Se", "W", "W", "Se", "Se", "Se", "Se", "W", "W", "Se", "Se", "Se", "Se"], "cell": [[6.6108, 5.7251, -13.1797], [1.6527, 8.5876, 13.1797], [16.5269, 0.0, 0.0]], "positions": [[0.01, 1.9, 0.8], [1.65, 0.95, 9.88], [0.0, 1.9, 8.21], [1.56, 1.02, 4.77], [1.95, 0.79, 1.44], [0.0, 1.91, 11.55], [3.38, 1.92, 3.32], [4.96, 0.95, 9.88], [3.3, 1.9, 8.21], [4.97, 0.96, 4.99], [5.02, 0.95, 1.64], [3.3, 1.91, 11.54], [1.7, 4.83, 3.33], [3.31, 3.81, 9.88], [1.65, 4.76, 8.21], [3.3, 3.81, 4.98], [3.33, 3.84, 1.65], [1.65, 4.77, 11.54], [6.62, 1.91, 3.33], [8.26, 0.96, 9.88], [6.61, 1.91, 8.22], [8.26, 0.96, 5.0], [8.27, 0.96, 1.67], [6.61, 1.91, 11.55], [4.97, 4.78, 3.33], [6.61, 3.82, 9.88], [4.96, 4.76, 8.21], [6.61, 3.82, 5.0], [6.62, 3.83, 1.67], [4.96, 4.76, 11.55], [3.31, 7.65, 3.33], [4.96, 6.67, 9.88], [3.31, 7.62, 8.21], [4.96, 6.68, 5.0], [4.97, 6.69, 1.67], [3.31, 7.61, 11.54], [9.9, 1.91, 3.34], [11.57, 0.96, 9.88], [9.92, 1.91, 8.22], [11.56, 0.96, 4.99], [11.51, 0.96, 1.65], [9.92, 1.91, 11.55], [8.26, 4.78, 3.34], [9.92, 3.82, 9.89], [8.27, 4.77, 8.22], [9.91, 3.82, 5.0], [9.91, 3.83, 1.67], [8.26, 4.77, 11.55], [6.61, 7.64, 3.34], [8.27, 6.68, 9.88], [6.62, 7.63, 8.22], [8.26, 6.69, 5.0], [8.26, 6.69, 1.68], [6.61, 7.63, 11.55], [4.95, 10.49, 3.34], [6.62, 9.54, 9.88], [4.97, 10.49, 8.21], [6.61, 9.55, 5.0], [6.61, 9.54, 1.67], [4.98, 10.5, 11.54], [13.15, 1.92, 3.32], [14.88, 0.96, 9.88], [13.22, 1.91, 8.21], [14.96, 1.02, 4.78], [14.58, 0.79, 1.44], [13.23, 1.91, 11.54], [11.56, 4.78, 3.33], [13.22, 3.81, 9.88], [11.57, 4.77, 8.22], [13.23, 3.81, 4.99], [13.19, 3.84, 1.66], [11.57, 4.77, 11.55], [9.92, 7.64, 3.34], [11.57, 6.67, 9.88], [9.92, 7.63, 8.22], [11.57, 6.68, 5.0], [11.56, 6.69, 1.67], [9.92, 7.63, 11.55], [8.26, 10.5, 3.33], [9.92, 9.54, 9.88], [8.27, 10.49, 8.21], [9.91, 9.55, 5.0], [9.92, 9.54, 1.67], [8.27, 10.5, 11.54], [6.59, 13.31, 3.32], [8.27, 12.4, 9.88], [6.61, 13.36, 8.21], [8.26, 12.44, 4.97], [8.26, 12.38, 1.65], [6.61, 13.36, 11.54], [14.82, 4.83, 3.34], [16.53, 3.81, 9.88], [14.87, 4.76, 8.21], [16.53, 3.76, 4.84], [16.52, 4.11, 1.52], [14.87, 4.76, 11.54], [13.22, 7.65, 3.34], [14.87, 6.67, 9.88], [13.22, 7.63, 8.22], [14.87, 6.7, 5.0], [14.85, 6.73, 1.65], [13.22, 7.63, 11.55], [11.57, 10.49, 3.34], [13.22, 9.54, 9.88], [11.56, 10.49, 8.22], [13.23, 9.55, 5.0], [13.22, 9.54, 1.67], [11.56, 10.5, 11.54], [9.94, 13.31, 3.31], [11.57, 12.4, 9.88], [9.92, 13.36, 8.21], [11.57, 12.41, 4.99], [11.6, 12.36, 1.65], [9.91, 13.36, 11.54], [16.53, 7.64, 3.32], [18.18, 6.68, 9.87], [16.52, 7.62, 8.21], [18.18, 6.7, 5.0], [18.2, 6.73, 1.65], [16.52, 7.61, 11.54], [14.87, 10.5, 3.33], [16.49, 9.52, 9.88], [14.86, 10.49, 8.21], [16.53, 9.55, 4.99], [16.53, 9.55, 1.66], [14.86, 10.5, 11.54], [13.23, 13.36, 3.31], [14.88, 12.4, 9.88], [13.22, 13.36, 8.22], [14.88, 12.41, 4.99], [14.88, 12.4, 1.66], [13.22, 13.36, 11.54], [18.18, 10.5, 3.33], [19.87, 9.52, 9.88], [18.18, 10.49, 8.25], [19.83, 9.55, 5.0], [19.84, 9.55, 1.67], [18.18, 10.48, 11.51], [16.53, 13.36, 3.33], [18.18, 12.44, 9.88], [16.53, 13.36, 8.21], [18.18, 12.41, 4.99], [18.17, 12.41, 1.66], [16.52, 13.37, 11.55], [19.83, 13.36, 3.32], [21.48, 12.4, 9.87], [19.83, 13.36, 8.21], [21.49, 12.41, 4.99], [21.45, 12.36, 1.65], [19.84, 13.37, 11.55]]}}, "run_times": ["r²SCAN+rVV10 relaxation of the crystal's own cell in VASP (6 atoms): 767 s on 16 vCPUs (AMD EPYC).", "r²SCAN relaxation in VASP (150 atoms): 704 s on 32 vCPUs (AMD EPYC).", "a leg of a r²SCAN trajectory in VASP, 19 runs (150 atoms): 810 to 7,300 s each on 32 vCPUs (AMD EPYC, Intel Xeon).", "r²SCAN relaxation after a trajectory, in VASP, 2 runs (150 atoms): 707 to 745 s each on 32 vCPUs (AMD EPYC).", "single points in VASP (r²SCAN, PBEsol, RPBE), 3 runs (150 atoms): 282 to 2,569 s each on 32 vCPUs (AMD EPYC).", "single point in VASP (r²SCAN), 4 runs (150 atoms): 615 to 1,424 s each on 32 vCPUs (AMD EPYC).", "single points in VASP (r²SCAN, HSE06), 3 runs (150 atoms): 3,413 to 4,252 s each on 32 vCPUs (AMD EPYC, Intel Xeon).", "r²SCAN single point in VASP, with Bader's charges by critic2 (150 atoms): 245 s on 32 vCPUs (AMD EPYC)."]}